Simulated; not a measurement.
{"property": "core-level binding energies and their shifts (XPS)", "surface": "β-Si₃N₄(0001) with 6.0 OH and 6.0 NH per nm²", "species": "What this step leaves on the surface.", "step": "First ligand exchange, on β-Si₃N₄(0001) with 6.0 OH and 6.0 NH per nm²: HfCl₄ binds at O–H and loses Cl as HCl", "equation": "O–H* + HfCl₄ → O–HfCl₃* + HCl", "notation": "A star marks what is bound to the surface.", "molecules": ["HfCl₄, hafnium tetrachloride", "HCl, hydrogen chloride"], "structure_from": "r²SCAN+rVV10 in our DFT code relaxed it, after a search with a learned potential. In that functional the step's energy is -0.07 eV, where a negative one is downhill. That doesn't show that the step occurs, and the product may have lower forms.", "series": ["Core levels after a step on several surfaces: HfCl₄ binds at X–H and loses Cl as HCl, changing the surface", "Core levels after a step on β-Si₃N₄(0001) with 6.0 OH and 6.0 NH per nm²: MCl₄ binds at O–H and loses Cl as HCl, changing the central atom M", "Core levels after a step on β-Si₃N₄(0001) with 6.0 OH and 6.0 NH per nm²: HfL₄ binds at O–H and loses L as HL, changing the ligand L"], "slab": "The slab was cut from the bulk crystal, with five atomic planes. Its lowest layers are held at the bulk's places, and their cut bonds are capped with H. Its top was annealed with the learned potential PET-MAD-S 1.6, and r²SCAN+rVV10 then chose among several forms. Here its cell has 45 Si, 60 N, 9 O, 35 H, Hf and 3 Cl in all, on 1.50 nm², which makes 0.67 of the added species per nm². The crystal's own narrow channels run straight through the slab, to its held back. Its lowest empty level lies at its back. The clean face is metastable, as a rearranged form of a slab of 150 atoms lies about 5.2 eV lower in r²SCAN+rVV10.", "definition": "A binding energy is the energy that takes one electron out of that atom's core shell, with the other electrons relaxed and the nuclei held, as in the main line of an X-ray photoelectron spectrum (XPS). It counts from the clean face's vacuum level, with the substrate's own lines held where they are on the clean face, as spectra are aligned in practice. A measured spectrum counts from the sample's Fermi level, and so lies several eV lower, so it's the distances between the lines here, the substrate's included, that compare with one. A shift is this line less the other, so that a positive one is a higher binding energy. Its initial-state part is the change in the depth of the shell's Kohn–Sham level without a hole, and its final-state part is the rest, which is negative where the hole is better screened. Satellites, multiplets and vibrations are left out.", "method": "Plane-wave PAW DFT in VASP 6.6.1, in r²SCAN, HSE06 and PBEsol, all on that one structure, with a cutoff of 450 eV, real-space projectors, Gaussian smearing of 0.05 eV, the Γ point, and the Coulomb kernel cut off across the vacuum. The PAW files are Si_GW, N_GW, O, H, Hf_sv_GW and Cl_GW. Each energy is the difference of two self-consistent total energies, with and without the hole (ΔSCF). The hole is spherical and has no spin, and the rest of the core is frozen. The runs have no spin. The electron leaves the slab. Our own classical correction turns the thin slab, with a hole in every cell, into a thick solid with one hole. It treats the hole as a charge in a layered dielectric (after Komsa and Pasquarello, Phys. Rev. Lett. 110, 095505, 2013), whose permittivity is the slab's own answer to a field in r²SCAN. With a hole the bands' fillings are held, with few or no empty bands, so VASP's warnings of too few bands and of their order are expected. The energy is minimised until a step gains under 3 meV, or for at most 16 steps (twice, if those still gain over 30), in PBEsol from the ground state's orbitals, and then in each other functional from the last one's. That aims at the state which grows out of the ground state, though where the hole pulls an empty level down, electrons can drift into it. Charges are Bader's, from critic2, and count the hole's own. They're only a rough guide to a shift, since a hole makes its atom's basin swell, and the border between two atoms of one element moves easily. So a species' gain of Bader electrons overstates what the hole draws from the slab, most of all where its atom is bonded to the surface. A bond here is a distance within about 0.4 Å of the sum of two covalent radii.", "scale": "The calculation gives only differences, so each functional is made to match one measured line of each element, which no shift depends on: Hf 4f7/2 at 14.2 eV from the Fermi level in hafnium (as given by the X-Ray Data Booklet), with HSE06 made to match r²SCAN on HfCl4 gas instead; Cl 2p3/2 at 207.39 eV in HCl gas (as given by Beach, 1985); O 1s at 539.9 eV in H2O gas (as given by Ozaki et al., 2016); N 1s at 405.52 eV in NH3 gas (as given by Jana and Herbert, 2023); Si 2p3/2 at 107.1 eV in SiH4 gas (our estimate from the 107.3 eV that Ozaki et al., 2016 give for Si 2p, which we take for the doublet's centre). ", "known_errors": "Our lab check was on OH, water and small molecules on oxides, half of them on TiO₂. r²SCAN missed 14 measured shifts between two lines of one element in one sample by 0.30 eV on average, or 11% of their mean size (HSE06 by 0.31 eV and PBEsol by 0.29 eV), and by 1.1 at most, and had the right sign in 14 of the 14 of 0.2 eV or more. It missed 4 distances between lines of unlike elements by 0.34 eV on average, or 0.16% (HSE06 by 0.26 eV and PBEsol by 0.53 eV), and by 0.5 at most. That met our own marks. It had no case like this one, with such a species on this sort of substrate, so these values' errors may be larger. A transition metal's own line in a compound is less sure: r²SCAN missed 6 measured shifts of Ti, Cr, Fe and Co between gases by 0.45 eV on average, or 18% (HSE06 by 0.30 eV). The scale of Hf is set in a metallic crystal, and carries over to other materials less well. On such scales r²SCAN's binding energies of gases were off from measurements by -0.1 to +0.1 eV for Sn, -1.2 to -0.3 eV for Ti, -1.1 to -0.3 eV for Cr, +0.3 to +0.4 eV for Fe and +0.2 to +0.9 eV for Co (at most 0.3%), and no other element was tested. A distance between such a line and another element's has that error too, and shifts between like compounds should be surer. On the molecules by which we chose the PAW files, r²SCAN's shifts differed on average from those of all-electron PySCF, whose whole core relaxes, by 0.04 eV for Hf (2%; 3 molecules; 0.25 eV in the final-state part alone), 0.09 eV for Cl (3%; 7 molecules; 0.03 eV in the final-state part alone), 0.03 eV for O (2%; 8 molecules; 0.05 eV in the final-state part alone), 0.04 eV for N (1%; 8 molecules; 0.02 eV in the final-state part alone) and 0.18 eV for Si (7%; 6 molecules; 0.11 eV in the final-state part alone). In tests on a few insulators and semiconductors, a line moved by 0.03 eV on average and 0.16 at most with the holes twice as far apart, at the same coverage (21 holes, in PBEsol); by 0.03 eV on average and 0.10 at most with a thicker slab (9 holes, in PBEsol); by 0.01 eV on average and 0.08 at most with a finer k-mesh (15 holes, in PBEsol); by 0.03 eV on average and 0.13 at most with a cutoff of 600 eV and exact projectors (9 holes, in r²SCAN). Between our thin slabs of one compound, the distance of the substrate's own lines from each other varies by up to about 0.4 eV (0.7 in SrTiO₃). No shift of a surface species from a free molecule was checked against measurements, and such a one also has the error of the face's vacuum level. The lines are for this coverage, and include the field of the species in the other cells. In three PBEsol tests outside metals, a quarter of the coverage moved a line by 0.14 to 0.37 eV, or 14 to 27% of the species' change to the vacuum level. A line also depends on its structure: bonds 0.02 Å shorter moved one molecule's Hf 4f by 0.22 eV.", "substrate": {"about": "Its own lines are of a hole on one atom near the clean slab's middle, which is only 4 Å under its outermost atoms, moved by their initial-state shifts to the mean of that element's atoms there.", "binding_energy_eV": {"Si 2p3/2": {"r²SCAN": 107.09, "HSE06": 107.14, "PBEsol": 106.93}, "N 1s": {"r²SCAN": 402.82, "HSE06": 402.9, "PBEsol": 402.92}}, "standard_deviation_of_those_atoms'_levels_in_r²SCAN_eV": {"Si": 0.03, "N": 0.1}, "electronic_permittivity_in_the_slab's_middle_in_r²SCAN": 4.0, "change_of_the_vacuum_level_from_the_clean_face's_in_r²SCAN_eV": -0.3}, "lines": [{"line": "Hf 4f7/2", "atom": "Hf1", "which_is": "Hf in Cl3Hf, bonded to 3 Cl, and to O of the surface", "atoms_like_it_with_itself": 1, "bond_lengths_ang": {"Cl": [2.31, 2.32, 2.33], "surface O": [1.89]}, "height_over_the_clean_face's_outermost_heavy_atom_ang": 1.9, "doubt": "Its energy was slow to settle, probably as electrons drifted into a level that the hole pulls down. So every functional's value may include some or all of that transfer, and a measured line may be split, or lie higher. ", "binding_energy_eV": {"r²SCAN": 23.4, "HSE06": 23.42, "PBEsol": 22.99}, "shifts": [{"from": "free HfCl4's Hf bonded to 4 Cl", "eV": {"r²SCAN": -0.87, "HSE06": -0.85, "PBEsol": -0.9}, "initial-state_part_in_r²SCAN_eV": -0.02, "final-state_part_in_r²SCAN_eV": -0.85}], "in_r²SCAN": {"bader_charge_without_and_with_the_hole_e": [2.39, 2.43], "species'_gain_of_bader_electrons_with_the_hole": 0.29, "correction_for_the_hole's_images_already_included_eV": 2.38}}, {"line": "Cl 2p3/2", "atom": "Cl2", "which_is": "Cl in Cl3Hf, bonded to Hf", "atoms_like_it_with_itself": 3, "bond_lengths_ang": {"Hf": [2.32]}, "height_over_the_clean_face's_outermost_heavy_atom_ang": 2.7, "binding_energy_eV": {"r²SCAN": 205.47, "HSE06": 205.49, "PBEsol": 205.44}, "shifts": [{"from": "free HfCl4's Cl bonded to Hf", "eV": {"r²SCAN": -0.66, "HSE06": -0.65, "PBEsol": -0.7}, "initial-state_part_in_r²SCAN_eV": 0.15, "final-state_part_in_r²SCAN_eV": -0.81}], "in_r²SCAN": {"bader_charge_without_and_with_the_hole_e": [-0.6, 0.12], "species'_gain_of_bader_electrons_with_the_hole": 0.13, "range_of_the_like_atoms'_initial-state_shifts_from_this_one_eV": [-0.03, 0.14], "correction_for_the_hole's_images_already_included_eV": 2.47}}, {"line": "O 1s", "atom": "O3", "which_is": "surface O bonded to Si, and to Hf of the species", "atoms_like_it_with_itself": 1, "bond_lengths_ang": {"Si": [1.64], "species Hf": [1.89]}, "height_over_the_clean_face's_outermost_heavy_atom_ang": 0.0, "binding_energy_eV": {"r²SCAN": 537.41, "HSE06": 537.38, "PBEsol": 537.43}, "in_r²SCAN": {"bader_charge_without_and_with_the_hole_e": [-1.41, -0.83], "correction_for_the_hole's_images_already_included_eV": 2.21}}], "agreement_of_the_functionals": {"shifts_whose_sign_they_agree_on": 2, "shifts_whose_sign_they_disagree_on": 0, "their_mean_span": "0.05 eV, or 7% of the shifts' mean size"}, "clean_face's_top_atoms'_binding_energies_in_r²SCAN_eV": ["O bonded to H and Si, 0.0 Å deep: 537.84"], "structure": {"about": "In Å, with z along the outward normal. The atoms with lines are numbered, and the rest of the species and the slab's nearest atoms follow.", "cell_ang": [[13.158, 0.0, 0.0], [-6.579, 11.395, 0.0], [0.0, 0.0, 22.0]], "atoms": ["Hf1 0.00 0.00 0.00", "Cl2 -1.81 -1.21 0.79", "O3 -0.30 0.31 -1.84", "Cl 2.02 -1.15 0.12", "Cl 0.15 2.05 1.05", "Si -0.73 1.11 -3.20", "H 0.55 -2.13 -2.49", "N -0.09 2.70 -3.08", "N -2.44 1.30 -3.23", "N -0.32 0.26 -4.64", "N -0.11 -2.20 -3.25", "H 2.58 0.93 -2.39", "H -2.74 2.03 -2.58", "N 2.31 1.36 -3.27", "H 4.81 -0.08 -1.08", "H -2.75 -2.92 -1.84", "H 3.79 -1.82 -2.57", "Si 0.39 -1.32 -4.63", "H -3.59 0.28 -1.95", "H 2.98 -3.56 -1.91", "O 2.07 -3.86 -1.86", "O 4.43 0.23 -1.90", "Si 1.62 2.91 -3.19"]}, "run_times": ["the ground state of a slab in VASP, in PBEsol and then r²SCAN and then HSE06, with its answer to a field (153 atoms): 2,044 s on 16 vCPUs (AMD EPYC).", "a core hole of a slab in VASP, in PBEsol and then r²SCAN and then HSE06, 3 runs (153 atoms): 983 to 2,117 s each on 16 vCPUs (AMD EPYC)."]}